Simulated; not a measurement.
{"formula": "MoCr3Rh4", "space_group": "I4/mmm", "property": "electric field gradients and quadrupole couplings", "method": {"name": "r²SCAN", "program": "dft", "known_error": "In our tests on 74 crystals, none a known magnet or with a U, 83 quadrupole couplings lay typically 10% from the measured ones, but small ones can be far off, and in four salts with nearly degenerate d orbitals Fe's Mössbauer splittings were mostly 1.6 to 3 times too large."}, "notes": ["The gradients are for atoms at rest. Vzz is the tensor's principal value of largest size. A coupling is the size of eQVzz/h, for the isotope's tabulated quadrupole moment Q (Stone, IAEA, INDC(NDS)-0833, 2021). A site's number counts its element's sites in the structure's order.", "The gradients are those of the magnetic state, whose order, uneven filling of the orbitals or slight distortion can give a site a gradient or an asymmetry that the structure's symmetry forbids. Where it makes a site's atoms differ, the largest is given. An NQR line leaves out the hyperfine field of that order, which would split it.", "The remaining notes are on the crystal's structure and ground state.", "r²SCAN puts the magnetic metals Cr, Fe and Co too low in energy beside many of their compounds, so one that has been made can seem unstable, most of all where that element is among its competing phases.", "r²SCAN can give a metal moments that are too large, or that the real one lacks, and can choose the wrong order.", "r²SCAN's large moments on Cr made several metals' volumes over 5% too large in our tests."], "caution": "Some of these results are doubtful; see the notes after them.", "values": {"sites": {"Mo": {"Vzz_1e21_V_per_m2": null}, "Cr1": {"Vzz_1e21_V_per_m2": 0.01}, "Cr2": {"Vzz_1e21_V_per_m2": -0.47, "asymmetry": 0.0, "Vzz_axis": "along c", "isotope": "53Cr", "quadrupole_coupling_size_MHz": 1.69, "highest_NQR_line_MHz": 0.843}, "Rh": {"Vzz_1e21_V_per_m2": 2.48, "asymmetry": 0.14}}}, "structure": {"cell": {"a": 3.858, "c": 14.869}, "sites": [["Mo", "2a", 0, 0, 0], ["Cr", "2b", 0, 0, 0.5], ["Cr", "4e", 0, 0, 0.25], ["Rh", "8g", 0, 0.5, 0.1241]], "relaxed_in": "r²SCAN", "starting_structure": "a calculated one from the Alexandria database"}, "ground_state": {"method": "r²SCAN", "program": "dft", "energy_above_hull_meV_per_atom": 40, "magnetic_order": "antiferromagnetic"}, "notes_on_the_results": {"notes": ["In 10²¹ V/m², Vzz comes out as −0.25 (asymmetry 0.00) at Mo. That isn't given as a value, since it changes much with the k-points.", "By Löwdin's projections, Cr1's d orbitals hold 4.96 electrons, and dxy + dx²−y² − (dxz + dyz)/2 − dz² is +0.07, with z along the axis of Vzz; Cr2's d orbitals hold 4.94 electrons, and dxy + dx²−y² − (dxz + dyz)/2 − dz² is +0.05, with z along the axis of Vzz. These counts move charge from anions to cations, so they compare only between sites with like neighbours, and to about 0.03 electron. A positive imbalance makes Vzz more positive, but uneven p orbitals, which aren't counted, often outweigh it.", "At Rh, a coarser mesh of k-points may change the gradient by up to a quarter, or by 0.04 × 10²¹ V/m² where it is small.", "At Cr1 the asymmetry comes out as 0.00, with Vzz along c, and 53Cr's coupling and highest NQR line as 0.024 and 0.012 MHz. Only Vzz is given as a value, and it shows only that the gradient is near zero, since in a metal so small a one may be mostly the k-mesh's noise."]}, "run_times": {"this_property": ["r²SCAN single point with electric field gradients, 2 runs (16 atoms, spin-polarised): 39 s (392 k-points) and 72 s (864 k-points) on 16 vCPUs (Intel Xeon).", "r²SCAN single point (16 atoms, 392 k-points, spin-polarised): 51 s on 16 vCPUs (Intel Xeon).", "Together these used 43 vCPU-minutes."]}}